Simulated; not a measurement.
{"formula": "CsBa2Mn2F11", "space_group": "I4/mmm", "property": "magnetic ground state among collinear orders", "method": {"name": "r²SCAN+U (U = 1.7 eV on Mn)", "program": "dft", "known_error": "On oxides and halides with a U in our tests, it told rightly whether a magnet has a net moment or is an antiferromagnet in 158 of 184, missed measured ordered moments by 0.3 μB on average, and gave an order to 10 of 11 that really have none. Its competing phases and elements may have used any of our builds. Put on one zero, their energies agreed within 0.13 meV per atom in nine of ten, but about one magnetic run in fifty ended in another state."}, "notes": ["The moments are spins alone, and a site's is that within a sphere whose radius is about 0.4 of its atom's shortest bond.", "A label such as F2 counts that element's sites, in the structure's order.", "In our tests on five chlorides and bromides, the gap in r²SCAN with a U was up to 1.5 eV too narrow. We have tested no fluoride, whose gap may be several eV too narrow."], "caution": "Some of these results are doubtful; see the notes after them.", "structure": {"cell": {"a": 5.772, "c": 16.576}, "sites": [["Cs", "2a", 0, 0, 0], ["Ba", "4d", 0, 0.5, 0.25], ["Mn", "4e", 0, 0, 0.3781], ["F", "2b", 0, 0, 0.5], ["F", "4e", 0, 0, 0.2488], ["F", "16m", 0.2275, 0.2275, 0.3662]], "relaxed_in": "r²SCAN+U (U = 1.7 eV on Mn)", "starting_structure": "a calculated one, made by putting other elements into a structure from the Materials Project or the Crystallography Open Database and relaxing it with the learned potential PET-OMat"}, "values": {"magnetic_order": "antiferromagnetic", "kind_of_order_is_decided_in_this_method": true, "net_moment_μB_per_formula_unit": 0.0, "site_moments_μB": {"Mn": [3.29, -3.29], "F2": [0.05, -0.05]}, "list_of_orders": [{"order": "the ground state's order (spins opposed in all of the Mn–Mn pairs at 4.04 Å, none at 5.77 Å and none at 5.89 Å)", "energy_meV_per_magnetic_atom": -26}, {"order": "spins opposed in all of the Mn–Mn pairs at 4.04 Å, all at 5.77 Å and half at 5.89 Å", "energy_meV_per_magnetic_atom": -26}, {"order": "spins opposed in all of the Mn–Mn pairs at 4.04 Å, half at 5.77 Å and half at 5.89 Å", "energy_meV_per_magnetic_atom": -26}, {"order": "spins opposed in all of the Mn–Mn pairs at 4.04 Å, none at 5.77 Å and all at 5.89 Å", "energy_meV_per_magnetic_atom": -25}, {"order": "parallel spins", "energy_meV_per_magnetic_atom": 0}]}, "ground_state": {"method": "r²SCAN+U", "program": "dft", "energy_above_hull_meV_per_atom": 8}, "notes_on_the_results": {"notes": ["By their coarse meshes of k-points, the list's energies can be several meV off.", "Spins are opposed in all of the Mn–Mn pairs at 4.04 Å and in none at 5.77 Å. The spins form (001) layers 4.0 to 4.2 Å apart, two up and two down. The pairs that F bridges at over 140° are Mn–F–Mn at 4.04 Å (180°), all opposed.", "This is the lowest state found from eight collinear starts. The list's distances and energies, per Mn, are from rougher runs with fewer k-points, on the structure relaxed from parallel spins. With the full k-points, and relaxed only where that promised a gain, this state lies 26 meV per Mn below parallel spins. Relaxing this order promised next to no gain, so its structure is the one to which the parallel start relaxed. The list leaves out further states, from +0.3 up.", "The electrons with a U may settle in several states, and this is the lowest that a search found in this cell."]}}